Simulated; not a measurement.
{"formula": "FeRe2O8", "space_group": "C2/m", "property": "refractive index and optical absorption", "method": {"name": "r²SCAN+U+rVV10 by independent particles, moved to HSE06's gap, without excitons, local fields, phonons or spin–orbit coupling", "program": "dft", "known_error": "We have no test on magnets, and in our tests on 54 other crystals with direct gaps over 1.2 eV, it missed the refractive index measured below the gap by 3% on average."}, "notes": ["In a magnet one shift for all transitions is crude, and those within an ion's own shell, which colour many such crystals, are missing. Local fields would lower the index and the absorption most for light polarised perpendicular to its layers. In our tests on four layered semiconductors, that index less the one within the layers was 0.2 to 0.6 too high, so a large birefringence may be half the real one, and a small one many times too small or of the wrong sign. If p, d or f levels of Re form a band edge, spin–orbit coupling mixes them, which can brighten a weak or forbidden transition, though not one that parity forbids, and can shrink the spread between polarisations.", "The onsets share the error of HSE06's gap. In our tests on 44 magnetic insulators of 3d metals, HSE06 missed the measured gap, mostly an edge of absorption, by 0.7 eV on average, and was usually too wide.", "Coordinates of k are in the reciprocal axes of the conventional cell.", "The remaining notes are on the crystal's structure and ground state.", "In our tests on oxides, the gap in r²SCAN with a U missed measured ones by 0.5 eV on average, and was about as often too wide as too narrow.", "r²SCAN+U+rVV10 can choose the wrong magnetic order, or give one to a crystal that really has none.", "With a U, an order of the d orbitals can distort a crystal far more than it really does."], "caution": "Some of these results are doubtful; see the notes after them.", "values": {"refractive_index_at_long_wavelengths": 2.13, "electronic_permittivity": 4.54, "refractive_index_at_589_nm": 2.28, "refractive_index_at_589_nm_by_polarisation": {"at 37° from c": 2.17, "at 35° from a": 2.25, "along b": 2.42}, "birefringence_at_long_wavelengths": 0.097, "birefringence_at_589_nm": 0.252, "abbe_number": null, "onset_of_direct_absorption_at_1_per_μm_eV": 2.48, "onset_above_band_gap_eV": 0.47, "onset_of_direct_absorption_at_10_per_μm_eV": 2.65, "direct_absorption_at_589_nm_per_μm": 0, "efficiency_of_an_ideal_solar_cell_0.5_μm_thick_by_direct_absorption_percent": 10.1}, "structure": {"cell": {"a": 9.744, "b": 5.896, "c": 5.529, "beta": 91.86}, "sites": [["Fe", "2a", 0, 0, 0], ["Re", "4i", 0.3268, 0, 0.3019], ["O", "4i", 0.1484, 0, 0.2706], ["O", "4i", 0.3664, 0, 0.6056], ["O", "8j", 0.1106, 0.2565, 0.8304]], "relaxed_in": "r²SCAN+U+rVV10 (U = 2.5 eV on Fe)", "starting_structure": "a calculated one, made by putting other elements into a structure from the Materials Project or the Crystallography Open Database and relaxing it with the learned potential PET-OMat"}, "ground_state": {"method": "r²SCAN+U+rVV10", "program": "dft", "energy_above_hull_meV_per_atom": 0, "magnetic_order": "ferromagnetic", "kind_of_order_is_decided_in_this_method": false}, "notes_on_the_results": {"notes": ["Every transition is moved up by 0.47 eV, which makes the least direct gap 2.27 eV, as in HSE06. The band gap in HSE06 is 2.01 eV, and without phonons nothing is absorbed between the two.", "The transition across r²SCAN+U+rVV10's least direct gap, at a point near k = (0, 0.2, 0.5), is weak: its Kane energy 2|p|²/m is 0.02 eV, as a mean over polarisations. The first transition at that point whose mean Kane energy is 1 eV or more lies 2.47 eV higher.", "Some polarisation reaches 1 per μm at 2.47 eV, but from 3.32 to 3.65 eV none does, and only at 4.38 eV do they all. The first polarisation lies along b and the last at 25° from c, 90° apart. In between, the strongest absorption falls back to 0.02 per μm, at 3.50 eV.", "Up to 9 eV, the mean ε₂, smoothed by 0.1 eV, has peaks of 2.2 at 2.8 eV, 7.9 at 5.6 eV and 5.2 at 6.5 eV.", "The mean index rises by 0.3183 from 656 to 486 nm, for an Abbe number of 4.0, which doesn't count, since the crystal absorbs at or near those wavelengths.", "Sunlight (AM1.5G) offers 14.3 mA/cm² above the band gap of 2.01 eV, of which a film 500 nm thick on a mirror, with no reflection at its front, absorbs 6.5 by direct transitions. With only the radiative loss of a perfect absorber with that gap, a film's efficiency would be 10.1%.", "A weaker band lies below the main absorption, and the onset at 1 per μm may be either's.", "The remaining notes are on the crystal's structure and ground state.", "The crystal's relaxation moved far from the starting structure.", "The crystal's relaxation began in space group P-3m1 with 11 atoms in the primitive cell, and didn't keep that symmetry.", "The magnetic order is undecided, since the lowest states are too close to rank with confidence.", "The gap depends on the order: in r²SCAN+U+rVV10 and on the same k-points, another state, with opposed spins and no net moment, has a gap that is 0.09 eV wider."]}, "run_times": {"this_property": ["HSE06 single point with band energies, 2 runs (11 atoms, 50 k-points, bands at 8 k-points, spin-polarised): 28 to 32 s each on 16 vCPUs.", "PBEsol+U single point, 2 runs (11 atoms, 18 k-points, spin-polarised): 5 to 7 s each on 4 vCPUs (AMD EPYC).", "PBEsol+U search for the lowest filling of the orbitals (11 atoms, 18 k-points, spin-polarised, light settings): 23 s on 4 vCPUs (AMD EPYC).", "r²SCAN+U+rVV10 single point with independent-particle optics (11 atoms, 240 k-points, 120-point k-mesh for the optics, 99 bands, k·p interpolation between the k-points, spin-polarised): 41 s on 16 vCPUs (Intel Xeon).", "r²SCAN+U+rVV10 single point with independent-particle optics (11 atoms, 240 k-points, 1 k-point for the optics, 32 empty bands, spin-polarised): 43 s on 16 vCPUs (Intel Xeon).", "Together these used 41 vCPU-minutes."]}}